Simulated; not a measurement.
{"title": "The residual resistivity of RhSi (MnP type) with Cl on sites of Si, 6.0 for each 100 of all its sites, which is 12% of its Si sites", "composition, at.%": {"Si": 44.0, "Rh": 50.0, "Cl": 6.0}, "the perfect crystal": "RhSi (MnP type), Pnma (62)", "series": ["The residual resistivity of RhSi (MnP type) with Cl on sites of Si", "The residual resistivity of RhSi (MnP type) with defects, about 6 for each 100 of all the crystal's sites", "The residual resistivity of silicides with Cl on sites of Si, about 6 for each 100 of all the crystal's sites"], "method": "The Kubo–Greenwood formula, summed by our own script on the levels and velocities of plane-wave PAW DFT in VASP 6.6.1, in r²SCAN, PBEsol and LDA, all on structures that PBEsol relaxed at 400 eV on 2×2×2 k-points. Each method has one self-consistent run on each cell, on 8 other inequivalent k-points, at 400 eV, with a Gaussian smearing of 0.1 eV and the PBE PAW datasets Si, Cl and Rh. The runs have no spin, and no moments were tried. A periodic cell conducts perfectly by itself, so each one's conductivity, as a mean over directions, was summed with an added scattering rate η of 0.1 to 0.5 eV (a Lorentzian's half width), and fitted to 1/(ρ + aη) + cη. The result is the cells' mean ρ, and the extrapolation is our own. The atoms are at rest, so it leaves out phonons, as well as grain boundaries, surfaces, spin–orbit coupling and localisation beyond the cell.", "structures found by": "Three supercells of different shapes each had 100 Si and 100 Rh sites. In each, 12 random Si atoms were replaced by Cl. Each cell was shaken and relaxed on the learned potential PET-MAD, and PBEsol then relaxed its atoms and its cell. The disorder is frozen in, and wasn't annealed. We didn't calculate whether the crystal would hold so much, or would hold it in this form, so a real film may instead have other defects, clusters or a second phase.", "our tests": "We compared about 680 of our results with about 3 defects for each 100 sites, in PBEsol, with the dilute limit by another method and program, which they needn't match exactly. In hosts with ample carriers, about 530 defects with no spin gave a median of 0.99 times that limit, with four fifths between 0.78 and 1.22 times, and all between 0.3 and 2.5. Another 70 weak scatterers, whose limit is under 5 µΩ·cm, gave 0.8 to 2.3 times, and 34 that were run with spin 0.2 to 1.9. In semimetals and other hosts with few carriers, 46 gave 0.1 to 3.3 times. That leaves out the cases that we call unresolved and ten whose guests lay in another place, and no larger amount was compared. The functionals share these errors, so their spread is no bound on them.", "lab check": "This method narrowly passed its lab check on crystals. r²SCAN (or PBEsol, for three with moments) was off by a factor of 1.32 on average, where our limit for passing is 1.35, against the measured residual resistivities of 21 crystals with 2 to 26% of vacancies or solutes. It gave 0.6 to 1.3 times the measured value, but 3.5 times for one nitride whose perfect crystal is unstable. It put in the right order all ten pairs that differ only in amount, and whose measured values differ by over 20%. None had interstitials or exchanged atoms, and none was of NiAl, TiN, Ru, Mo, Rh or Ir.", "doubts": ["The perfect crystal should give zero, but gives 27 µΩ·cm in r²SCAN, 32 µΩ·cm in PBEsol and 32 µΩ·cm in LDA, as the fit can take low transitions between a crystal's own bands for scattering. This value may be too high by about as much.", "Some of these results are doubtful; see the notes after them."], "results": {"r²SCAN": {"the residual resistivity, in µΩ·cm": 273, "the same from each cell alone, µΩ·cm": [247, 274, 296], "the same from η of 0.2 to 0.6 eV, µΩ·cm": 280, "the same for the perfect crystal, which should give zero, µΩ·cm": 26.9, "states at the Fermi level, per eV and atom": 0.29, "the perfect crystal's states there": 0.26}, "PBEsol": {"the residual resistivity, in µΩ·cm": 257, "the same from each cell alone, µΩ·cm": [236, 259, 277], "the same from η of 0.2 to 0.6 eV, µΩ·cm": 265, "the same for the perfect crystal, which should give zero, µΩ·cm": 31.8, "states at the Fermi level, per eV and atom": 0.32, "the perfect crystal's states there": 0.28}, "LDA": {"the residual resistivity, in µΩ·cm": 255, "the same from each cell alone, µΩ·cm": [234, 257, 275], "the same from η of 0.2 to 0.6 eV, µΩ·cm": 263, "the same for the perfect crystal, which should give zero, µΩ·cm": 31.9, "states at the Fermi level, per eV and atom": 0.32, "the perfect crystal's states there": 0.29}}, "the methods' range, as % of their mean": 7, "the resistivity over the number of defects for each 100 of all the sites, µΩ·cm": {"r²SCAN": 46, "PBEsol": 43, "LDA": 42}, "each element's rough share of the states at the Fermi level within the atoms' spheres, in r²SCAN, %": {"Si": 11, "Rh": 85, "Cl": 4}, "the relaxed cells, in PBEsol": {"density, g/cm³": 7.84, "the perfect crystal's density, g/cm³": 8.05, "swelling over the perfect crystal with as many sites, % by volume (unsure by 0.5 points or more)": 3.4, "the largest principal strain of any cell against the perfect crystal, at equal volumes, % (unsure by up to 2 points)": 4.9, "rms move of the atoms from their sites, Å": 0.14, "shortest and typical distance from an atom of the first element to the nearest of the second, Å": {"Cl–Cl": [2.9, 3.27], "Cl–Si": [2.82, 2.93], "Cl–Rh": [2.34, 2.39], "Si–Si": [2.59, 2.7], "Si–Rh": [2.28, 2.38], "Rh–Rh": [2.71, 2.81]}}, "the first cell": {"vectors, Å": [[-5.528, 13.001, -0.018], [-11.04, -6.484, -6.192], [-5.537, -3.274, 12.444]], "atoms, Å": [["Si", -7.32, -2.42, -0.48], ["Si", -14.79, -3.99, 6.62], ["Si", -12.13, -3.97, 8.95], ["Si", -7.25, 0.81, -0.38], ["Si", -14.84, -0.84, 6.56], ["Si", -10.06, 0.85, -2.69], ["Si", -12.08, -0.82, 8.96], ["Si", -12.81, 0.79, 5.81], ["Si", -14.87, 2.52, 0.44], ["Si", -15.61, 0.8, 3.54], ["Si", -12.07, 2.5, 2.76], ["Si", -7.31, 4.05, -0.36], ["Si", -14.83, 2.41, 6.58], ["Si", -12.08, 2.36, 8.94], ["Si", -12.8, 4.04, 5.8], ["Si", -14.83, 5.66, 0.38], ["Si", -15.56, 4.12, 3.59], ["Si", -12.06, 5.62, 2.81], ["Si", -7.21, 7.13, -0.33], ["Si", -14.74, 5.71, 6.67], ["Si", -10.06, 7.27, -2.72], ["Si", -12.72, 7.38, 5.78], ["Si", -9.32, -4.15, 0.41], ["Si", -9.99, -5.66, 3.54], ["Si", -12.03, 8.89, 2.64], ["Si", -7.22, 10.56, -0.56], ["Si", -9.31, -3.96, 6.55], ["Si", -12.08, 9.09, 8.98], ["Si", -7.27, -2.43, 5.83], ["Si", -9.34, -0.82, 0.47], ["Si", -9.96, -2.49, 3.46], ["Si", -6.58, -0.87, 2.66], ["Si", -1.6, 0.88, -0.47], ["Si", -9.31, -0.81, 6.56], ["Si", -10.06, -2.38, 9.74], ["Si", -6.56, -0.79, 8.96], ["Si", -7.27, 0.78, 5.76], ["Si", -9.3, 2.44, 0.46], ["Si", -9.94, 0.83, 3.53], ["Si", -6.51, 2.46, 2.67], ["Si", -7.19, 0.89, 12.07], ["Si", -9.29, 2.38, 6.57], ["Si", -10.03, 0.8, 9.66], ["Si", -6.52, 2.38, 8.9], ["Si", -7.28, 4.04, 5.82], ["Si", -9.32, 5.61, 0.43], ["Si", -10.04, 4.03, 3.58], ["Si", -6.58, 5.7, 2.81], ["Si", -18.29, -2.53, 5.85], ["Si", -9.32, 5.65, 6.69], ["Si", -10.01, 3.88, 9.66], ["Si", -17.56, -0.85, 2.63], ["Si", -7.3, 7.34, 5.82], ["Si", -10.05, 7.3, 3.6], ["Si", -6.56, 8.86, 2.73], ["Si", -9.27, 9.03, 6.62], ["Si", -17.61, 2.53, 2.68], ["Si", -18.33, 4.09, -0.34], ["Si", -3.76, -0.86, 0.42], ["Si", -4.54, -2.49, 3.42], ["Si", -3.81, -0.81, 6.58], ["Si", -4.5, -2.34, 9.79], ["Si", -17.58, 5.73, 2.79], ["Si", -12.81, -5.75, -0.37], ["Si", -4.6, 0.78, 3.53], ["Si", -12.74, -5.61, 5.92], ["Si", -14.85, -4.12, 0.37], ["Si", -15.54, -5.65, 3.48], ["Si", -12.03, -4.12, 2.71], ["Si", -12.8, -2.43, -0.46], ["Si", -3.78, 5.73, 0.37], ["Si", -4.54, 4.11, 3.59], ["Si", -12.12, -0.63, -3.41], ["Si", -12.79, -2.44, 5.84], ["Si", -14.82, -0.81, 0.51], ["Si", -15.53, -2.51, 3.46], ["Si", -12.83, 0.88, -0.35], ["Si", -14.89, 2.3, -5.85], ["Si", -15.58, 0.86, -2.62], ["Si", -12.12, 2.42, -3.47], ["Si", -12.79, 4.06, -0.35], ["Si", -15.05, 5.67, -5.62], ["Si", -15.53, 4.02, -2.77], ["Si", -12.12, 5.69, -3.55], ["Si", -12.8, 7.22, -0.37], ["Si", -14.9, -7.18, 6.69], ["Si", -9.95, -5.8, -2.71], ["Si", -12.1, 8.94, -3.48], ["Cl", -9.91, -2.47, -2.63], ["Cl", -9.95, 4.04, -2.71], ["Cl", -12.3, 5.71, 8.96], ["Cl", -9.86, -5.65, 9.73], ["Cl", -9.43, 8.86, 0.36], ["Cl", -18.31, 0.75, 5.71], ["Cl", -9.84, 7.28, 9.76], ["Cl", -6.8, 12.14, 2.57], ["Cl", -18.31, 4.07, 5.82], ["Cl", -3.85, 2.47, 0.5], ["Cl", -12.24, -3.96, -3.51], ["Cl", -12.15, -0.81, 2.65], ["Rh", -13.72, -5.69, 8.12], ["Rh", -8.34, -0.67, -1.83], ["Rh", -10.95, -2.14, -4.97], ["Rh", -5.59, -0.7, -1.2], ["Rh", -13.8, -2.36, 8.1], ["Rh", -8.31, 2.35, -1.8], ["Rh", -16.54, -2.4, 7.51], ["Rh", -5.56, 2.55, -1.26], ["Rh", -13.83, 0.97, 1.86], ["Rh", -13.84, 2.42, 4.39], ["Rh", -16.57, 0.89, 1.28], ["Rh", -11.08, 2.31, 4.96], ["Rh", -13.79, 0.78, 8.04], ["Rh", -8.33, 5.72, -1.83], ["Rh", -16.56, 0.77, 7.35], ["Rh", -5.54, 5.62, -1.25], ["Rh", -13.8, 4.1, 1.91], ["Rh", -13.81, 5.72, 4.42], ["Rh", -16.56, 4.16, 1.29], ["Rh", -11.07, 5.66, 5.07], ["Rh", -13.79, 3.9, 8.05], ["Rh", -8.27, 8.66, -1.73], ["Rh", -16.51, 4.1, 7.55], ["Rh", -11.1, 5.36, 11.2], ["Rh", -13.79, 7.25, 1.84], ["Rh", -8.28, -4.05, 4.33], ["Rh", -11.02, -5.75, 1.29], ["Rh", -11.06, 9.02, 4.95], ["Rh", -13.73, 7.59, 7.92], ["Rh", -8.33, -3.86, 10.64], ["Rh", -11.01, -5.68, 7.52], ["Rh", -11.14, 8.97, 11.25], ["Rh", -8.27, -2.5, 1.8], ["Rh", -8.32, -0.86, 4.31], ["Rh", -10.99, -2.6, 1.11], ["Rh", -5.56, -0.9, 4.92], ["Rh", -8.27, -2.39, 8.08], ["Rh", -8.3, -0.74, 10.57], ["Rh", -11.03, -2.44, 7.5], ["Rh", -16.6, -7.17, 5.04], ["Rh", -8.26, 0.81, 1.85], ["Rh", -8.29, 2.44, 4.34], ["Rh", -11.01, 0.96, 1.28], ["Rh", -5.56, 2.42, 4.95], ["Rh", -8.27, 0.78, 8.03], ["Rh", -8.31, 2.34, 10.57], ["Rh", -11.05, 0.77, 7.47], ["Rh", -16.56, -4.05, 4.97], ["Rh", -8.28, 4.07, 1.9], ["Rh", -8.33, 5.66, 4.44], ["Rh", -11.03, 4.04, 1.27], ["Rh", -5.56, 5.72, 5.03], ["Rh", -8.25, 3.95, 8.06], ["Rh", -8.33, 5.38, 10.53], ["Rh", -10.98, 3.88, 7.41], ["Rh", -16.57, -0.98, 4.89], ["Rh", -8.25, 7.19, 1.95], ["Rh", -8.32, 8.99, 4.36], ["Rh", -11.05, 7.1, 1.36], ["Rh", -16.62, 2.56, -1.23], ["Rh", -8.23, 7.31, 8.06], ["Rh", -19.47, 2.56, 4.28], ["Rh", -10.97, 7.56, 7.41], ["Rh", -16.57, 2.45, 4.91], ["Rh", -8.22, 10.43, 1.79], ["Rh", -2.84, -0.88, 4.35], ["Rh", -5.53, -2.39, 1.19], ["Rh", -16.59, 5.65, -1.25], ["Rh", -19.31, 4.22, 1.9], ["Rh", -13.86, -7.12, 4.4], ["Rh", -5.49, -2.4, 7.51], ["Rh", -16.56, 5.85, 5.0], ["Rh", -2.77, 0.77, 1.78], ["Rh", -13.9, -4.1, -1.85], ["Rh", -5.52, 0.72, 1.29], ["Rh", -11.12, -4.33, -1.21], ["Rh", -13.78, -5.69, 1.83], ["Rh", -13.81, -4.1, 4.38], ["Rh", -5.52, 0.74, 7.43], ["Rh", -11.06, -3.97, 4.96], ["Rh", -13.73, -2.16, -4.28], ["Rh", -13.87, -0.73, -1.78], ["Rh", -5.52, 4.24, 1.32], ["Rh", -11.15, -0.66, -1.12], ["Rh", -13.77, -2.63, 1.8], ["Rh", -13.84, -0.83, 4.37], ["Rh", -16.54, -2.5, 1.24], ["Rh", -11.05, -0.85, 4.97], ["Rh", -13.8, 0.86, -4.33], ["Rh", -13.86, 2.48, -1.82], ["Rh", -5.51, 7.24, 1.3], ["Rh", -11.12, 2.38, -1.19], ["Rh", -13.79, 4.01, -4.36], ["Rh", -13.84, 5.61, -1.88], ["Rh", -5.45, 10.3, 1.09], ["Rh", -11.12, 5.74, -1.21], ["Rh", -13.76, 7.32, -4.32], ["Rh", -8.34, -4.21, -1.81], ["Rh", -10.88, -5.55, -5.03], ["Rh", -11.22, 8.78, -1.2]]}, "notes_on_the_results": {"doubts": ["The perfect crystal has few or slow carriers, which so few k-points sample poorly, so with few or weak defects the value may be off severalfold.", "A cell changed its shape by 5%, which a film's surroundings might not allow."]}, "run_times": ["relaxations with the learned potential PET-MAD, and not DFT, 4 runs (200 atoms): 24 to 50 s each on 4 vCPUs (AMD EPYC, Intel Xeon).", "PBEsol relaxation, in VASP, 4 runs (200 atoms): 1,104 to 4,791 s each on 32 vCPUs (AMD EPYC, Intel Xeon).", "r²SCAN single point with optical matrix elements, in VASP, 6 runs (200 atoms): 1,760 to 2,735 s each on 32 vCPUs (AMD EPYC, Intel Xeon).", "PBEsol single point with optical matrix elements, in VASP, 6 runs (200 atoms): 848 to 1,882 s each on 32 vCPUs (AMD EPYC, Intel Xeon).", "LDA single point with optical matrix elements, in VASP, 6 runs (200 atoms): 1,352 to 1,695 s each on 32 vCPUs (AMD EPYC, Intel Xeon)."]}